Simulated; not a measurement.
{"formula": "C8H12N6O4", "space_group": "P2_1/c", "property": "orbital make-up of the electronic states", "method": {"name": "r²SCAN+rVV10, with Löwdin's projections of the states", "program": "our DFT code", "known_error": "In our tests on 61 crystals, our DFT code and VASP agreed within 0.05 eV on a centre and 1 point on a share nine times in ten, but another choice of orbitals often changes a share by 10 to 60% of itself, and typically moves a centre by 0.1 eV, or by 0.3 for an early metal's d and 0.7 for a metal's p."}, "notes": ["Our DFT code projects the states on free atoms' orbitals, made orthogonal by Löwdin's method, and our own script averages over energy, so counts and shares are approximate.", "A shell's centre is the mean energy of the middle 80% of its filled states, over all its element's atoms, and its marks are the means around their 10% and 90% points. Its count includes its share of the bonds, so a formally empty shell has one too.", "Energies are from the valence-band top, and states are counted down to −12 eV. A shell may have gaps between its marks, so its centre is a mean and needn't be a level. Weight in a distant band can pull a mark far out, and the centre too.", "The shares of the highest filled and the lowest empty state are means over any states that are degenerate with them. Those within 0.3 eV can differ, since a flatter band nearby can outweigh that state.", "The rest of the states lies in shells that aren't named, such as most elements' outer s, or in no orbital, as between the atoms.", "The remaining notes are on the crystal's structure and ground state.", "In a crystal of molecules, the gap in r²SCAN+rVV10 was typically 35 to 45% narrower than by G₀W₀ in our tests."], "caution": "Some of these results are doubtful; see the notes after them.", "structure": {"cell": {"a": 5.177, "b": 17.932, "c": 6.366, "beta": 110.11}, "sites": [["C", "4e", 0.1173, 0.2103, 0.1494], ["C", "4e", 0.1312, 0.0095, 0.5947], ["C", "4e", 0.2099, 0.6366, 0.5167], ["C", "4e", 0.3496, 0.5494, 0.1346], ["H", "4e", 0.0921, 0.0174, 0.7518], ["H", "4e", 0.1494, 0.6949, 0.9434], ["H", "4e", 0.2176, 0.0625, 0.5645], ["H", "4e", 0.3141, 0.2349, 0.2437], ["H", "4e", 0.2764, 0.0756, 0.1752], ["H", "4e", 0.3211, 0.5861, 0.5833], ["O", "4e", 0.3154, 0.6091, 0.0351], ["O", "4e", 0.4162, 0.0307, 0.2116], ["N", "4e", 0.0636, 0.1383, 0.1037], ["N", "4e", 0.1145, 0.7488, 0.4392], ["N", "4e", 0.3264, 0.7029, 0.5462]], "relaxed_in": "r²SCAN+rVV10", "starting_structure": "a measured one from the Crystallography Open Database"}, "values": {"filled_shells": {"C 2p": {"electrons_per_atom": 2.5, "centre_eV": -4.68, "lower_mark_eV": -9.1, "upper_mark_eV": -0.7}, "H 1s": {"electrons_per_atom": 0.6, "centre_eV": -5.94, "lower_mark_eV": -10.1, "upper_mark_eV": -2.5}, "O 2p": {"electrons_per_atom": 4.7, "centre_eV": -3.12, "lower_mark_eV": -7.6, "upper_mark_eV": -0.2}, "N 2p": {"electrons_per_atom": 3.6, "centre_eV": -4.01, "lower_mark_eV": -9.8, "upper_mark_eV": -0.6}}, "shares_within_0.3_eV_of_the_valence_band_top_percent": {"O 2p": 58, "C 2p": 21, "N 2p": 18, "H 1s": 1, "the rest": 2}, "shares_within_0.3_eV_of_the_conduction_band_bottom_percent": {"C 2p": 45, "N 2p": 28, "O 2p": 14, "H 1s": 5, "the rest": 7}, "shares_of_the_highest_filled_state_percent": {"O 2p": 60, "C 2p": 20, "N 2p": 18, "the rest": 2}, "shares_of_the_lowest_empty_state_percent": {"N 2p": 50, "C 2p": 41, "H 1s": 1, "the rest": 8}}, "ground_state": {"method": "r²SCAN+rVV10", "program": "our DFT code", "energy_above_hull_meV_per_atom": 192, "magnetic_order": "none"}, "notes_on_the_results": {"notes": ["What a shell has below the lowest energy that is counted, as in the 2s bands of N, O and F, is left out, so its count can be short. That limit may run through a band here, so the marks and centres of H 1s may depend on it."]}, "run_times": {"this_property": ["Our DFT code, r²SCAN+rVV10 single point with density of states (60 atoms, 75 k-points, 480-point k-mesh for the density of states): 5.0 min on 16 vCPUs (Intel Xeon)."]}}